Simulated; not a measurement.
{"formula": "BaMnO2Cl", "space_group": "Cmcm", "property": "a calculation that gave no result", "of": {"calculation": "the spins' linear response", "settings": {"transition": "Néel", "functional": "r2SCAN"}}, "method": {"name": "the spins' linear response, for the crystal as relaxed in r²SCAN+U (U = 1.7 eV on Mn)", "program": "dft"}, "notes": ["The remaining notes are on the crystal's structure and ground state.", "In our tests on oxides, the gap in r²SCAN with a U missed measured ones by 0.5 eV on average, and was about as often too wide as too narrow.", "r²SCAN+U can choose the wrong magnetic order, or give one to a crystal that really has none."], "structure": {"cell": {"a": 5.96, "b": 12.606, "c": 5.507}, "sites": [["Ba", "4c", 0, 0.1261, 0.25], ["Mn", "4c", 0, 0.4963, 0.25], ["O", "8e", 0.2836, 0, 0], ["Cl", "4c", 0, 0.735, 0.25]], "relaxed_in": "r²SCAN+U (U = 1.7 eV on Mn)", "starting_structure": "a calculated one from the Alexandria database"}, "ground_state": {"method": "r²SCAN+U", "program": "dft", "energy_above_hull_meV_per_atom": 0, "magnetic_order": "antiferromagnetic"}, "notes_on_the_results": {"notes": ["The calculation in r²SCAN gave no ordering temperature. The response leaves out the U with which the crystal was relaxed. The response couldn't be completed, as happens where a moment dies on the finer mesh or the state is unstable, so there are no values."]}, "run_times": {"this_calculation": ["r²SCAN single point (10 atoms, 96 k-points, spin-polarised, light settings): 48 s on 4 vCPUs (Intel Xeon).", "r²SCAN single point with exchange couplings, stopped by an error (10 atoms, 90 k-points, spin-polarised): 93 s on 16 vCPUs (Intel Xeon).", "Together these used 28 vCPU-minutes."]}}